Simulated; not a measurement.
{"formula": "Cr2MoF8", "space_group": "C2/m", "property": "Raman spectrum", "method": {"name": "harmonic modes at Γ, from force constants by displacements in r²SCAN+U", "program": "The DFT code, with our own scripts for the modes and their symmetries", "known_error": "In our tests on 8 metals, half of 23 measured Raman lines were met within 2.1%, but three were 13 to 15% off."}, "notes": ["Only a few kinds of bond are examined in naming a mode's motion, so it may also stretch others.", "The lines' areas aren't calculated.", "Scattering by magnons is left out.", "The k-points can move a metal's low modes far: in our tests a denser mesh raised one by half in one metal, and made a large imaginary one real in another.", "Wavevectors q are in the reciprocal axes of the conventional cell.", "The remaining notes are on the crystal's structure and ground state.", "r²SCAN+U can choose the wrong magnetic order, or give one to a crystal that really has none."], "caution": "Some of these results are doubtful; see the notes after them.", "structure": {"cell": {"a": 9.455, "b": 6.866, "c": 4.289, "beta": 91.69}, "sites": [["Cr", "4i", 0.3804, 0, 0.7473], ["Mo", "2a", 0, 0, 0], ["F", "4i", 0.1783, 0, 0.7389], ["F", "4i", 0.4091, 0, 0.2487], ["F", "8j", 0.1079, 0.2192, 0.2389]], "relaxed_in": "r²SCAN+U (U = 1 eV on Cr and 2.7 eV on Mo)", "starting_structure": "a calculated one from the Alexandria database"}, "values": {"lines_allowed_by_symmetry": 15, "strongest_line_cm-1": null, "strongest_line_percent_of_area": null, "strongest_line_efficiency_1e-9_per_cm_per_sr": null, "total_efficiency_1e-9_per_cm_per_sr": null, "lines": [{"frequency_cm-1": 91, "symmetry": "Bg", "kinetic_energy_and_motion": "F 100%"}, {"frequency_cm-1": 125, "symmetry": "Ag", "kinetic_energy_and_motion": "F 86%"}, {"frequency_cm-1": 155, "symmetry": "Bg", "kinetic_energy_and_motion": "F 62%, Cr 38%"}, {"frequency_cm-1": 197, "symmetry": "Ag", "kinetic_energy_and_motion": "Cr 76%, F 24%"}, {"frequency_cm-1": 199, "symmetry": "Bg", "kinetic_energy_and_motion": "F 98%"}, {"frequency_cm-1": 245, "symmetry": "Bg", "kinetic_energy_and_motion": "F 97%"}, {"frequency_cm-1": 258, "symmetry": "Ag", "kinetic_energy_and_motion": "F 95%"}, {"frequency_cm-1": 264, "symmetry": "Ag", "kinetic_energy_and_motion": "F 61%, Cr 39%"}, {"frequency_cm-1": 331, "symmetry": "Ag", "kinetic_energy_and_motion": "F 83%, Cr 17%; stretches Cr–F"}, {"frequency_cm-1": 346, "symmetry": "Bg", "kinetic_energy_and_motion": "F 69%, Cr 31%"}, {"frequency_cm-1": 352, "symmetry": "Ag", "kinetic_energy_and_motion": "F 91%"}, {"frequency_cm-1": 408, "symmetry": "Ag", "kinetic_energy_and_motion": "F 78%, Cr 22%; stretches Cr–F"}, {"frequency_cm-1": 522, "symmetry": "Ag", "kinetic_energy_and_motion": "F 90%; stretches Cr–F"}, {"frequency_cm-1": 533, "symmetry": "Bg", "kinetic_energy_and_motion": "F 75%, Cr 25%; stretches Cr–F"}, {"frequency_cm-1": 631, "symmetry": "Ag", "kinetic_energy_and_motion": "F 93%; stretches Cr–F"}], "optical_modes_by_where_symmetry_allows_them": {"Raman": "9Ag + 6Bg", "infrared": "6Au + 9Bu"}}, "ground_state": {"method": "r²SCAN+U", "program": "dft", "energy_above_hull_meV_per_atom": 96, "magnetic_order": "ferrimagnetic"}, "notes_on_the_results": {"notes": ["In r²SCAN+U the crystal has no gap, so any laser would be in resonance.", "Its harmonic spectrum, by frozen waves, has a mode of 261i cm⁻¹ at q = (1/2, 1/2, 1/2), so the crystal may distort at 0 K, and all of this is for the undistorted structure. r²SCAN can invent an imaginary mode in a magnetic metal: in our test it gave a stable ferromagnet (hcp Co) a large one, in two programs.", "The remaining notes are on the crystal's structure and ground state.", "The lowest calculated mixture of competing phases rests on the fitted energy of Mo, with which that metal's compounds are usually off by 0.1 eV for each of its atoms, and seldom by over 0.3. Alloys and other metal-rich compounds of Mo are left out in r²SCAN+U, and one of them might lower the mixture.", "The ground state's Fermi level lies about 0.8 eV above a gap of about 1.2 eV, with 1 electron between them for every 11 atoms, and about 0.6 eV below a gap of about 0.7 eV, with 1 hole between them for every 11 atoms.", "The crystal comes out as a metal with its U, which suits insulators: a U favours moments, and an order of charges or orbitals that would open a gap can be missed."]}, "run_times": {"this_property": ["r²SCAN+U finite-difference Γ-point phonons with their ground state (11 atoms, 686 k-points, spin-polarised): 28 min on 16 vCPUs (Intel Xeon)."]}}